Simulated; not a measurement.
{"material": "amorphous CaO on GaN", "family": "amorphous insulators on GaN and silicon carbide", "design": {"channel": "GaN", "host": "Ca", "guest": null, "share": 0.5, "nitrogen": 0}, "what": "one cell of amorphous CaO", "formula": "Ca56O56", "method": "Quenched from the melt with the learned potential PET-MAD, which also gave the vibrations, and relaxed with its cell in r²SCAN (our DFT code). The gap with vibrations is from one snapshot, so its difference from the gap at rest is noisy. A gap is at Γ. It passes over one filled level for every 20 anions, and up to as many empty ones that are spread over fewer than ten atoms. The optical permittivity is from r²SCAN in VASP.", "check_against_measurements": {"summary": "Barriers for holes were compared with 18 photoemission values from three groups, mostly of simple oxides on GaN. A change of insulator within one group's values was 0.63 eV off, against 1.03 eV for predicting no change, but among the metal oxides alone it was hardly better than predicting no change. Barriers for electrons failed the same check (1.6 eV off, no better than no change), and oxynitrides, the interface's own dipole and the other properties are unchecked.", "properties": {"barrier for holes": {"bar": "missed, with an error in a change of 0.63 eV, where 0.5 was allowed and predicting no change gives 1.03", "least_change_taken_as_resolved": "0.65 eV"}}, "failed": {"barrier for electrons": "an error in a change of 1.63 eV, against a bar of 0.50 and 1.60 for predicting no change"}}, "known_limit": "Against 12 measured cases on GaN and SiC, ten of this method's conduction edges were within about 0.8 eV, as often high as low. MgO's was about 3 eV too low, and that of an oxide of Al and Ti 1.5 eV too high. So a change in the barrier for electrons between insulators was no better than predicting none.", "caveats": ["By our own rule, a cell is partly crystallised if its cations' strongest Bragg peak is over half a perfect crystal's. Glassy ones have 0.15 to 0.4 of it, and some lie between.", "The hybrid's gaps of these glasses can miss those of real films by about 2 eV either way. Silica's is 9.9 eV against a measured 8.9 (Afanas'ev and Stesmans, 2000), and MgO's barriers on GaN are 2.3 eV for holes and 0.1 for electrons, against a measured 1.2 and 2.8 (Supardan and colleagues, 2019)."], "quench_ps": 14.1, "partly_crystallised": true, "gap_ev": {"r2scan": 3.334, "hse06": 4.252, "dielectric_dependent_pbe0": 5.328, "dielectric_dependent_pbe0_with_vibrations": 5.192}, "cations": {"Ca": {"anions_around": 5.304, "median_bond_angstrom": 2.363}}, "largest_force_left_ev_angstrom": 0.038, "structure_from_learned_potential": {"lattice_angstrom": [[12.08, 0.0, 0.0], [0.0, 12.08, 0.0], [0.0, 0.0, 12.08]], "sites_fractional": [["Ca", 0.6694, 0.3289, 0.9043], ["Ca", 0.4013, 0.3169, 0.8213], ["O", 0.9021, 0.1405, 0.299], ["Ca", 0.494, 0.5159, 0.1437], ["O", 0.3169, 0.4474, 0.9371], ["O", 0.3469, 0.4124, 0.184], ["Ca", 0.364, 0.807, 0.664], ["Ca", 0.1645, 0.7475, 0.868], ["Ca", 0.9035, 0.3683, 0.7346], ["Ca", 0.9244, 0.9213, 0.1098], ["Ca", 0.3004, 0.2552, 0.3074], ["O", 0.4862, 0.9286, 0.0661], ["O", 0.8253, 0.7008, 0.8974], ["O", 0.5503, 0.8609, 0.3177], ["O", 0.7824, 0.7568, 0.6665], ["O", 0.7464, 0.9677, 0.9082], ["Ca", 0.0583, 0.4622, 0.2575], ["O", 0.0304, 0.8536, 0.2552], ["Ca", 0.6323, 0.8514, 0.7264], ["Ca", 0.11, 0.952, 0.6565], ["O", 0.1938, 0.0185, 0.0912], ["O", 0.2247, 0.102, 0.6194], ["O", 0.6054, 0.6544, 0.0996], ["Ca", 0.1854, 0.8489, 0.1469], ["O", 0.0309, 0.7807, 0.7178], ["Ca", 0.7467, 0.2384, 0.2915], ["O", 0.3098, 0.8577, 0.2912], ["O", 0.8116, 0.7748, 0.1414], ["O", 0.4102, 0.12, 0.4207], ["Ca", 0.6334, 0.3752, 0.6395], ["Ca", 0.6928, 0.578, 0.8335], ["Ca", 0.866, 0.1076, 0.6377], ["Ca", 0.924, 0.9705, 0.3581], ["Ca", 0.3374, 0.2385, 0.5617], ["Ca", 0.8995, 0.8673, 0.8313], ["Ca", 0.3443, 0.0608, 0.7522], ["Ca", 0.4247, 0.8434, 0.9116], ["Ca", 0.0672, 0.1494, 0.1796], ["O", 0.5518, 0.4454, 0.8205], ["Ca", 0.1249, 0.2113, 0.75], ["Ca", 0.2605, 0.3036, 0.0481], ["Ca", 0.6061, 0.4649, 0.3807], ["O", 0.4931, 0.2172, 0.6732], ["O", 0.0039, 0.677, 0.4629], ["Ca", 0.4615, 0.0202, 0.2627], ["Ca", 0.9506, 0.678, 0.0316], ["Ca", 0.914, 0.6334, 0.7435], ["O", 0.2637, 0.361, 0.691], ["O", 0.9696, 0.9941, 0.5313], ["Ca", 0.2287, 0.5615, 0.0701], ["Ca", 0.0086, 0.2051, 0.4368], ["O", 0.3244, 0.7148, 0.018], ["O", 0.1002, 0.3335, 0.1303], ["O", 0.6354, 0.3984, 0.1955], ["Ca", 0.1635, 0.7512, 0.3742], ["Ca", 0.3644, 0.5102, 0.594], ["O", 0.2854, 0.6353, 0.4832], ["Ca", 0.667, 0.6429, 0.5626], ["Ca", 0.4441, 0.7722, 0.1689], ["O", 0.4768, 0.6155, 0.2972], ["Ca", 0.2498, 0.0126, 0.4372], ["O", 0.6711, 0.2992, 0.4571], ["O", 0.278, 0.1754, 0.8861], ["O", 0.9257, 0.5443, 0.1634], ["O", 0.7789, 0.5065, 0.6685], ["Ca", 0.6741, 0.7317, 0.2732], ["Ca", 0.868, 0.1281, 0.8988], ["O", 0.2909, 0.3817, 0.452], ["Ca", 0.6888, 0.781, 0.9948], ["O", 0.1732, 0.6162, 0.2401], ["Ca", 0.4234, 0.7556, 0.418], ["Ca", 0.1234, 0.392, 0.5517], ["O", 0.0366, 0.3337, 0.8563], ["Ca", 0.6499, 0.9042, 0.4694], ["Ca", 0.9125, 0.7025, 0.2964], ["O", 0.6848, 0.0316, 0.6056], ["O", 0.7629, 0.2328, 0.772], ["Ca", 0.6342, 0.0384, 0.0494], ["O", 0.7474, 0.5907, 0.39], ["Ca", 0.9087, 0.8139, 0.55], ["Ca", 0.9797, 0.4154, 0.0077], ["O", 0.1574, 0.1478, 0.3501], ["Ca", 0.6127, 0.1021, 0.7742], ["O", 0.0388, 0.5164, 0.6622], ["Ca", 0.1645, 0.4732, 0.8116], ["O", 0.4893, 0.9567, 0.7784], ["O", 0.5355, 0.7889, 0.5696], ["O", 0.9925, 0.2539, 0.6193], ["O", 0.2281, 0.853, 0.5446], ["Ca", 0.574, 0.1543, 0.5093], ["O", 0.3713, 0.1726, 0.1581], ["O", 0.5621, 0.1868, 0.9596], ["Ca", 0.5256, 0.2585, 0.1368], ["O", 0.5414, 0.5057, 0.5516], ["O", 0.8004, 0.8345, 0.3956], ["O", 0.2912, 0.6443, 0.7418], ["O", 0.56, 0.7218, 0.8495], ["Ca", 0.3119, 0.526, 0.3341], ["O", 0.9856, 0.044, 0.7842], ["O", 0.0349, 0.8417, 0.9798], ["Ca", 0.8952, 0.5173, 0.4951], ["O", 0.9613, 0.0849, 0.0398], ["O", 0.0013, 0.3941, 0.4145], ["Ca", 0.4232, 0.5872, 0.8686], ["O", 0.2552, 0.9089, 0.8209], ["Ca", 0.1094, 0.0138, 0.9343], ["O", 0.6211, 0.1238, 0.2162], ["Ca", 0.3539, 0.0644, 0.0207], ["O", 0.0852, 0.5809, 0.9454], ["Ca", 0.1418, 0.6723, 0.6032], ["Ca", 0.7514, 0.5251, 0.1184], ["O", 0.7954, 0.4507, 0.9515]]}, "structure_after_r2scan": {"lattice_angstrom": [[11.658, 0.58, -0.261], [0.58, 12.05, 0.411], [-0.261, 0.411, 12.263]], "sites_fractional": [["Ca", 0.6807, 0.3168, 0.9225], ["Ca", 0.4093, 0.2764, 0.8275], ["O", 0.8597, 0.1375, 0.2063], ["Ca", 0.4623, 0.5675, 0.1329], ["O", 0.3011, 0.3896, 0.9395], ["O", 0.3482, 0.4308, 0.1984], ["Ca", 0.3587, 0.7506, 0.6682], ["Ca", 0.164, 0.7184, 0.8657], ["Ca", 0.9033, 0.371, 0.7266], ["Ca", 0.9416, 0.9527, 0.09], ["Ca", 0.2783, 0.2714, 0.2946], ["O", 0.5747, 0.948, 0.1249], ["O", 0.7907, 0.7415, 0.8724], ["O", 0.5422, 0.8793, 0.3496], ["O", 0.7724, 0.7404, 0.6181], ["O", 0.8013, 0.0146, 0.9478], ["Ca", 0.0458, 0.4703, 0.2628], ["O", 0.0344, 0.8875, 0.2508], ["Ca", 0.6361, 0.8244, 0.7377], ["Ca", 0.1219, 0.946, 0.6531], ["O", 0.3249, 0.896, 0.0455], ["O", 0.2454, 0.0873, 0.6198], ["O", 0.582, 0.6967, 0.0727], ["Ca", 0.1884, 0.8155, 0.1488], ["O", 0.0213, 0.783, 0.7143], ["Ca", 0.7275, 0.2656, 0.2881], ["O", 0.2936, 0.8741, 0.2975], ["O", 0.8273, 0.8053, 0.1299], ["O", 0.41, 0.1322, 0.4234], ["Ca", 0.6306, 0.3594, 0.6666], ["Ca", 0.6713, 0.5724, 0.849], ["Ca", 0.8613, 0.1152, 0.6326], ["Ca", 0.9133, 0.001, 0.3455], ["Ca", 0.3412, 0.2302, 0.5599], ["Ca", 0.9152, 0.894, 0.8335], ["Ca", 0.3793, 0.0116, 0.7463], ["Ca", 0.4268, 0.7869, 0.9313], ["Ca", 0.0473, 0.1719, 0.1886], ["O", 0.5456, 0.4156, 0.8203], ["Ca", 0.1417, 0.1907, 0.7378], ["Ca", 0.2051, 0.2365, 0.0068], ["Ca", 0.5824, 0.5119, 0.363], ["O", 0.5103, 0.1998, 0.6756], ["O", 0.0025, 0.6953, 0.4557], ["Ca", 0.4719, 0.0514, 0.2726], ["Ca", 0.9343, 0.6918, 0.0172], ["Ca", 0.8966, 0.6438, 0.7448], ["O", 0.2556, 0.341, 0.6872], ["O", 0.9715, 0.0107, 0.5218], ["Ca", 0.2152, 0.5034, 0.0667], ["Ca", 0.9648, 0.2262, 0.4464], ["O", 0.3216, 0.6397, 0.9967], ["O", 0.1023, 0.3464, 0.1348], ["O", 0.6195, 0.4291, 0.2016], ["Ca", 0.1595, 0.7833, 0.388], ["Ca", 0.3537, 0.4838, 0.5889], ["O", 0.2866, 0.6371, 0.4923], ["Ca", 0.6347, 0.6254, 0.5794], ["Ca", 0.4476, 0.8232, 0.1886], ["O", 0.447, 0.6463, 0.2885], ["Ca", 0.2465, 0.0248, 0.4386], ["O", 0.7581, 0.2095, 0.4725], ["O", 0.2954, 0.1237, 0.8726], ["O", 0.9176, 0.5565, 0.1482], ["O", 0.7554, 0.5066, 0.6969], ["Ca", 0.6891, 0.7966, 0.2673], ["Ca", 0.9317, 0.1522, 0.9004], ["O", 0.265, 0.3876, 0.4429], ["Ca", 0.6805, 0.8455, 0.0022], ["O", 0.141, 0.6407, 0.236], ["Ca", 0.4127, 0.7739, 0.4259], ["Ca", 0.1051, 0.3917, 0.5439], ["O", 0.0354, 0.3114, 0.8696], ["Ca", 0.658, 0.8748, 0.4973], ["Ca", 0.9469, 0.7285, 0.2728], ["O", 0.701, 0.9988, 0.6457], ["O", 0.7745, 0.2363, 0.7801], ["Ca", 0.6901, 0.0843, 0.1058], ["O", 0.7111, 0.6275, 0.3966], ["Ca", 0.9088, 0.8343, 0.5442], ["Ca", 0.964, 0.4288, 0.006], ["O", 0.1258, 0.1705, 0.3551], ["Ca", 0.6491, 0.0865, 0.8113], ["O", 0.0166, 0.516, 0.6541], ["Ca", 0.1532, 0.4528, 0.8039], ["O", 0.5387, 0.9385, 0.8596], ["O", 0.5189, 0.7929, 0.585], ["O", 0.9958, 0.2576, 0.6176], ["O", 0.2288, 0.854, 0.5373], ["Ca", 0.5958, 0.1346, 0.523], ["O", 0.3465, 0.1692, 0.1426], ["O", 0.5616, 0.1887, 0.9694], ["Ca", 0.4752, 0.2967, 0.1239], ["O", 0.5351, 0.4758, 0.5375], ["O", 0.8049, 0.8706, 0.3815], ["O", 0.2625, 0.5981, 0.7379], ["O", 0.5114, 0.682, 0.8003], ["Ca", 0.2957, 0.5468, 0.3351], ["O", 0.0169, 0.0423, 0.784], ["O", 0.0516, 0.8354, 0.9799], ["Ca", 0.878, 0.5645, 0.4916], ["O", 0.0675, 0.0914, 0.0325], ["O", 0.9615, 0.4152, 0.4105], ["Ca", 0.4006, 0.5388, 0.8631], ["O", 0.2753, 0.8644, 0.7967], ["Ca", 0.1774, 0.9765, 0.9282], ["O", 0.5943, 0.1748, 0.2305], ["Ca", 0.4327, 0.0477, 0.0118], ["O", 0.0539, 0.571, 0.9227], ["Ca", 0.1278, 0.662, 0.6026], ["Ca", 0.731, 0.5502, 0.1246], ["O", 0.7728, 0.4566, 0.9754]]}, "run_times": ["r²SCAN and HSE06 on the channel's crystal in our DFT code (4 atoms): 11 s on 16 vCPUs (Intel Xeon).", "melt, quench and vibrations of the glass with PET-MAD, 6 runs (112 atoms): 1,870 to 2,284 s each on 4 vCPUs (AMD EPYC).", "r²SCAN relaxation of the glass in our DFT code, 6 runs (112 atoms): 133 to 741 s each on 16 vCPUs (AMD EPYC).", "levels of the glass in our DFT code, once with HSE06 and twice with dielectric-dependent PBE0, 6 runs (112 atoms): 326 to 710 s each on 16 vCPUs (AMD EPYC, Intel Xeon).", "melt and quench of the insulator on the channel with PET-MAD, 10 runs (295 atoms): 620 to 1,533 s each on 16 vCPUs (AMD EPYC, Intel Xeon).", "r²SCAN relaxation of the stack in our DFT code, 10 runs (385 atoms): 475 to 1,328 s each on 16 vCPUs (AMD EPYC, Intel Xeon)."]}